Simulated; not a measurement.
{"material": "amorphous SiO₂/largely crystalline HfO₂ with an oxide layer of 50% Lu and 50% Nd", "family": "dipole layers between amorphous silica and largely crystalline hafnia", "design": {"dopant": "Lu", "codopant": "Nd", "share": 50}, "added_cations_1e14_per_cm2": {"Lu": 3.63, "Nd": 3.63}, "method": "Learned potentials made this structure. NEP89 quenched the two films, and PET-MAD relaxed them, and then, with every mass set to 25 u, melted the middle of the stack at 5000 K, held it at 3200 K for 4.5 ps, cooled it to 1400 K in 9 ps and then to 100 K, and relaxed it. r²SCAN in our DFT code at 500 eV (PAW, Γ point, dipole correction) then relaxed it for up to 12 steps, towards 0.12 eV/Å. Atoms tagged 0 stayed where the potentials put them, and those tagged 2 moved as one body. The undoped stacks' and crystalline oxides' values were calculated beforehand in our DFT code, with the same PAW files. A threshold shift is the vacuum step of a blank, which is the same stack with a layer of HfO₂, less this stack's. The learned potential is poor for open 4f shells, so it melted La in place of Nd, and only the DFT relaxation tells the two apart. There Nd is trivalent, with its 4f electrons held in the core, so their levels are left out of the gap.", "check_against_measurements": "This method missed its check: for six elements, differences between mean shifts were 0.32 V off, where 0.25 was allowed and predicting no change gives 0.44. That supports a large change's direction, and not its size. The other quantities are unchecked. No measured shift was compared for Lu. No measured shift was compared for Nd.", "limits": "There is no silicon channel, gate metal or fixed charge, and the layer was put at the interface by hand. The potentials have no explicit long-range electrostatics. PET-MAD's energies favour large dipoles more than r²SCAN's do, so it probably exaggerates differences between layers. The slab's free faces can set its gap. The melt's height is fixed by an assumed volume for each oxide, which the added thickness mostly repeats.", "note": "This is one small glass. Its step scatters from glass to glass by 0.6 to 1.2 V, depending on the layer, so only the mean of many is a prediction. A state's shares are as our DFT code divides it among the atoms, and another division would give other shares.", "caution": "Some of these results are doubtful; see the notes after them.", "zero_of_the_shifts": "The blank only adds HfO₂ to HfO₂, which should shift nothing, yet its vacuum step lies 0.26 ± 0.05 V from that of the stack with no layer, for an unknown cause. So the zero of these shifts is unsure by about that much, and those from the blank were mostly more negative than the measured ones.", "threshold_shift_of_all_cells_V": {"mean": -0.295, "standard_error": 0.064, "cells": 128, "mean_from_the_stack_with_no_layer": -0.03}, "r2SCAN": {"vacuum_step_hafnia_less_silica_eV": -1.17, "slab_gap_eV": 4.29, "highest_filled_state_shares": {"Si": 0.0, "O": 0.96, "Hf": 0.04, "Lu": 0.0, "Nd": 0.0}, "lowest_empty_state_shares": {"Si": 0.01, "O": 0.41, "Hf": 0.53, "Lu": 0.01, "Nd": 0.04}, "threshold_shift_V": -0.804, "largest_force_left_eV_per_angstrom": 0.093, "dopants": {"Lu": {"effective_coordination_number": 5.01, "oxygen_bond_angstrom": 2.21, "share_of_its_oxygens_on_Si": 0.6, "share_of_its_oxygens_on_Hf": 0.55}, "Nd": {"effective_coordination_number": 5.65, "oxygen_bond_angstrom": 2.418, "share_of_its_oxygens_on_Si": 0.54, "share_of_its_oxygens_on_Hf": 0.62}}, "Si_O_Si_bridges": 38, "oxygens_on_one_Si": 20, "O_O_bonds": 0}, "structure_from_the_learned_potentials": {"cell_angstrom": [10.5, 10.5, 29.0], "elements": "Si Si O O O Si O Si Si O O Si O O Si O O O O O O Si O O Si Si Si Si O O O Si O O O O Si O Si O O O O O Si O O O Si O O Si O Si O O Si O O O Si O Si O O O O O Si O Si O O O O Hf O Hf O Hf O O Hf O Hf Hf O O Hf O O O Hf O Hf O Hf O O O Hf O Hf O Hf Hf O Hf O O O O O O O O O O O O Hf O O O O Hf Hf O O Hf O O O Hf Hf Hf O Hf O O Hf O O O Lu O Lu O O Nd Nd Lu O Nd Nd O O O O Lu O O O O", "tags": "01101100010001111011011010111101100111011111110010010011101000001100010021211111222212222112121221111122111221211121212122121212122221222111221111111111111111111111", "positions_angstrom": [[5.265, 9.789, 6.098], [7.565, 5.773, 9.218], [7.243, 9.994, 15.675], [4.364, 3.748, 6.503], [8.614, 5.013, 10.289], [0.913, 4.05, 12.999], [2.082, 4.79, 7.154], [4.171, 7.804, 8.112], [0.012, 1.104, 6.825], [3.084, 9.451, 11.988], [4.382, 6.175, 7.831], [0.307, 8.926, 5.834], [2.952, 1.602, 7.308], [4.318, 1.639, 13.395], [9.656, 9.018, 11.002], [2.906, 1.665, 15.418], [9.22, 0.623, 14.154], [5.263, 8.869, 7.476], [0.52, 0.954, 15.822], [8.899, 10.464, 10.775], [6.665, 4.502, 8.624], [1.616, 9.544, 12.716], [1.809, 2.924, 9.054], [0.81, 10.486, 5.937], [0.227, 1.312, 14.254], [8.231, 9.89, 6.071], [7.449, 8.421, 15.31], [7.783, 1.104, 13.568], [2.369, 3.345, 13.089], [0.002, 2.87, 13.791], [0.596, 0.721, 8.323], [8.585, 1.554, 10.686], [9.116, 8.277, 15.431], [3.448, 6.298, 5.462], [4.139, 8.991, 5.172], [8.987, 8.148, 12.194], [3.676, 9.738, 10.462], [7.375, 1.94, 9.7], [2.056, 1.378, 8.641], [0.691, 9.209, 11.418], [9.451, 8.227, 9.626], [1.222, 0.553, 13.215], [6.754, 6.844, 10.095], [8.015, 1.973, 12.165], [9.962, 4.115, 10.181], [3.86, 8.306, 9.651], [1.498, 8.148, 5.043], [10.365, 4.466, 8.63], [6.468, 1.875, 18.624], [6.758, 9.815, 5.412], [2.825, 8.132, 7.253], [6.257, 3.173, 9.458], [8.307, 6.558, 7.923], [2.994, 7.885, 5.646], [0.443, 4.368, 11.449], [2.8, 0.392, 9.706], [3.357, 2.672, 14.193], [8.932, 0.849, 6.462], [6.873, 7.774, 13.962], [9.318, 9.075, 5.144], [3.603, 5.219, 6.723], [0.397, 2.699, 6.715], [4.455, 2.186, 7.11], [5.073, 0.924, 6.273], [5.59, 3.39, 10.881], [9.804, 2.487, 10.281], [5.297, 2.321, 8.509], [10.45, 8.149, 7.252], [1.056, 3.74, 7.823], [0.806, 5.46, 13.714], [9.045, 8.014, 8.082], [8.076, 9.159, 7.504], [2.044, 5.771, 23.898], [0.618, 8.402, 17.389], [9.04, 5.771, 23.894], [9.136, 7.045, 17.264], [8.144, 5.269, 17.823], [3.671, 10.496, 19.562], [9.125, 9.695, 20.375], [7.372, 9.043, 19.581], [9.033, 2.962, 23.954], [2.039, 0.521, 23.904], [0.291, 1.813, 23.532], [0.295, 0.559, 21.948], [0.266, 8.891, 19.281], [9.046, 9.65, 22.434], [9.045, 0.522, 23.905], [0.29, 3.286, 22.145], [3.792, 7.061, 23.53], [4.586, 8.852, 16.136], [3.451, 3.138, 17.686], [5.542, 8.211, 23.957], [0.312, 5.427, 19.631], [5.537, 0.521, 23.89], [10.192, 4.131, 16.631], [7.3, 0.554, 21.948], [2.043, 4.399, 22.426], [9.118, 4.498, 20.358], [2.505, 1.757, 19.539], [8.638, 8.964, 17.974], [7.293, 5.188, 19.642], [5.553, 9.692, 20.275], [9.037, 4.396, 22.428], [7.278, 5.807, 21.948], [1.843, 1.792, 17.408], [3.733, 3.422, 19.611], [3.0, 0.077, 17.586], [5.535, 4.401, 22.43], [2.044, 2.963, 23.954], [0.303, 5.79, 17.657], [2.042, 8.213, 23.956], [9.233, 5.627, 15.51], [0.336, 3.322, 18.502], [0.128, 0.496, 18.39], [7.296, 8.532, 22.145], [6.518, 7.142, 19.194], [5.537, 5.769, 23.908], [9.489, 7.104, 19.427], [3.78, 0.552, 21.942], [5.46, 4.473, 20.308], [5.543, 9.642, 22.427], [5.534, 2.961, 23.954], [6.047, 2.102, 17.074], [3.793, 8.528, 22.137], [3.959, 8.254, 18.835], [3.787, 1.812, 23.524], [3.34, 4.803, 16.49], [3.789, 3.275, 22.129], [5.072, 1.725, 19.474], [7.291, 7.06, 23.532], [0.295, 8.532, 22.135], [0.296, 5.808, 21.943], [7.284, 3.281, 22.135], [3.374, 6.776, 20.032], [0.295, 7.065, 23.526], [2.044, 9.649, 22.428], [3.796, 5.804, 21.946], [5.057, 7.279, 17.315], [7.005, 7.478, 16.572], [3.099, 6.78, 16.372], [7.288, 1.815, 23.526], [9.047, 8.211, 23.957], [3.7, 5.513, 18.608], [2.118, 4.553, 20.352], [10.05, 7.097, 13.893], [1.993, 9.635, 20.282], [9.037, 0.317, 16.736], [4.205, 3.879, 14.898], [7.384, 3.09, 19.154], [6.975, 4.005, 15.874], [6.55, 8.335, 11.805], [2.334, 8.72, 16.193], [1.393, 8.558, 14.008], [9.586, 1.878, 19.891], [5.119, 0.558, 15.559], [6.906, 2.109, 14.442], [6.779, 10.47, 12.994], [8.895, 2.596, 16.553], [5.341, 5.358, 16.715], [5.618, 1.548, 11.831], [1.496, 7.141, 19.845], [1.546, 3.725, 16.132], [5.168, 10.259, 10.764], [7.455, 0.559, 18.693]]}, "structure_after_r2SCAN": {"cell_angstrom": [10.5, 10.5, 29.0], "elements": "Si Si O O O Si O Si Si O O Si O O Si O O O O O O Si O O Si Si Si Si O O O Si O O O O Si O Si O O O O O Si O O O Si O O Si O Si O O Si O O O Si O Si O O O O O Si O Si O O O O Hf O Hf O Hf O O Hf O Hf Hf O O Hf O O O Hf O Hf O Hf O O O Hf O Hf O Hf Hf O Hf O O O O O O O O O O O O Hf O O O O Hf Hf O O Hf O O O Hf Hf Hf O Hf O O Hf O O O Lu O Lu O O Nd Nd Lu O Nd Nd O O O O Lu O O O O", "tags": "01101100010001111011011010111101100111011111110010010011101000001100010021211111222212222112121221111122111221211121212122121212122221222111221111111111111111111111", "positions_angstrom": [[5.265, 9.789, 6.098], [7.522, 5.802, 9.202], [7.091, 10.3, 15.467], [4.364, 3.748, 6.503], [8.571, 5.06, 10.27], [0.869, 4.249, 12.916], [2.082, 4.79, 7.154], [4.171, 7.804, 8.112], [0.012, 1.104, 6.825], [3.018, 9.54, 11.978], [4.382, 6.175, 7.831], [0.307, 8.926, 5.834], [2.952, 1.602, 7.308], [4.222, 1.786, 13.328], [9.611, 9.115, 10.956], [2.8, 1.978, 15.302], [9.146, 0.833, 14.098], [5.263, 8.869, 7.476], [0.434, 1.219, 15.717], [8.865, 10.548, 10.714], [6.665, 4.502, 8.624], [1.544, 9.701, 12.673], [1.818, 2.925, 9.048], [0.81, 10.486, 5.937], [0.158, 1.515, 14.142], [8.231, 9.89, 6.071], [7.257, 8.715, 15.122], [7.692, 1.274, 13.502], [2.332, 3.56, 12.937], [-0.046, 3.062, 13.665], [0.596, 0.721, 8.323], [8.576, 1.645, 10.667], [8.916, 8.526, 15.248], [3.448, 6.298, 5.462], [4.139, 8.991, 5.172], [8.892, 8.274, 12.139], [3.634, 9.73, 10.452], [7.392, 1.992, 9.645], [2.056, 1.378, 8.641], [0.636, 9.3, 11.388], [9.448, 8.264, 9.617], [1.151, 0.731, 13.11], [6.698, 6.899, 10.025], [8.019, 2.131, 12.115], [9.928, 4.185, 10.165], [3.807, 8.301, 9.643], [1.498, 8.148, 5.043], [10.365, 4.466, 8.63], [6.267, 2.236, 18.481], [6.758, 9.815, 5.412], [2.825, 8.132, 7.253], [6.254, 3.191, 9.443], [8.307, 6.558, 7.923], [2.994, 7.885, 5.646], [0.419, 4.556, 11.376], [2.793, 0.407, 9.708], [3.303, 2.91, 14.057], [8.932, 0.849, 6.462], [6.631, 8.012, 13.831], [9.318, 9.075, 5.144], [3.603, 5.219, 6.723], [0.397, 2.699, 6.715], [4.455, 2.186, 7.11], [5.073, 0.924, 6.273], [5.584, 3.44, 10.856], [9.824, 2.557, 10.295], [5.297, 2.321, 8.509], [10.45, 8.149, 7.252], [1.056, 3.74, 7.823], [0.747, 5.643, 13.666], [9.045, 8.014, 8.082], [8.076, 9.159, 7.504], [1.805, 6.191, 23.698], [0.427, 8.778, 17.233], [8.8, 6.191, 23.695], [8.87, 7.368, 17.112], [7.883, 5.581, 17.63], [3.456, 10.871, 19.395], [8.882, 10.082, 20.19], [7.145, 9.422, 19.395], [8.794, 3.382, 23.754], [1.799, 0.94, 23.704], [0.052, 2.232, 23.332], [0.056, 0.979, 21.749], [0.03, 9.269, 19.102], [8.807, 10.07, 22.235], [8.805, 0.942, 23.706], [0.051, 3.705, 21.946], [3.553, 7.481, 23.331], [4.454, 9.215, 16.004], [3.287, 3.518, 17.521], [5.302, 8.631, 23.758], [0.093, 5.786, 19.42], [5.298, 0.94, 23.691], [10.033, 4.444, 16.43], [7.06, 0.974, 21.748], [1.803, 4.818, 22.227], [8.902, 4.872, 20.168], [2.301, 2.144, 19.361], [8.445, 9.312, 17.808], [7.078, 5.539, 19.447], [5.319, 10.062, 20.086], [8.798, 4.816, 22.229], [7.038, 6.227, 21.749], [1.701, 2.163, 17.253], [3.527, 3.811, 19.442], [2.876, 0.464, 17.426], [5.296, 4.82, 22.231], [1.805, 3.383, 23.755], [0.051, 6.14, 17.44], [1.803, 8.633, 23.757], [8.984, 5.849, 15.298], [0.121, 3.696, 18.34], [-0.092, 0.856, 18.259], [7.057, 8.951, 21.946], [6.295, 7.51, 18.987], [5.298, 6.189, 23.709], [9.243, 7.44, 19.232], [3.54, 0.972, 21.743], [5.239, 4.86, 20.11], [5.303, 10.062, 22.228], [5.295, 3.381, 23.755], [5.852, 2.494, 16.933], [3.554, 8.947, 21.938], [3.704, 8.628, 18.61], [3.548, 2.231, 23.325], [3.229, 5.127, 16.269], [3.55, 3.695, 21.93], [4.868, 2.106, 19.321], [7.052, 7.48, 23.333], [0.056, 8.951, 21.936], [0.057, 6.228, 21.744], [7.045, 3.701, 21.936], [3.132, 7.169, 19.82], [0.055, 7.484, 23.327], [1.804, 10.069, 22.229], [3.557, 6.224, 21.747], [4.886, 7.592, 17.15], [6.816, 7.811, 16.41], [2.957, 7.102, 16.164], [7.048, 2.234, 23.327], [8.808, 8.631, 23.758], [3.512, 5.911, 18.407], [1.904, 4.957, 20.149], [9.957, 7.28, 13.828], [1.769, 10.018, 20.093], [8.889, 0.646, 16.581], [4.157, 4.135, 14.718], [7.217, 3.407, 19.039], [6.81, 4.268, 15.694], [6.537, 8.475, 11.679], [2.209, 9.068, 16.122], [1.278, 8.77, 13.982], [9.38, 2.262, 19.709], [4.986, 0.887, 15.501], [6.768, 2.299, 14.315], [6.77, 10.621, 12.836], [8.727, 2.916, 16.378], [5.193, 5.667, 16.534], [5.518, 1.586, 11.767], [1.254, 7.513, 19.636], [1.398, 4.033, 15.979], [5.134, 10.235, 10.726], [7.217, 0.893, 18.495]]}, "notes_on_the_results": {"known_limit": "Where our DFT code holds a lanthanide's 4f shell in the core, it uses pslibrary's PAW files with an added f projector. That projector was set by agreement with VASP, so a repeat in VASP isn't wholly independent. "}, "run_times": ["melt and quench of 2 cells with the learned potential PET-MAD, 64 runs (164 atoms): 2,451 to 6,297 s each on 4 vCPUs (AMD EPYC, Intel Xeon).", "r²SCAN relaxation in our DFT code, 128 runs (164 atoms): 128 to 1,250 s each on 16 vCPUs (AMD EPYC, Intel Xeon).", "HSE06 single point in our DFT code, 4 runs (164 atoms): 422 to 1,020 s each on 16 vCPUs (AMD EPYC, Intel Xeon)."]}